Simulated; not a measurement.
{"formula": "CaMg5Rh2", "space_group": "Immm", "property": "orbital make-up of the electronic states", "method": {"name": "r²SCAN, with Löwdin's projections of the states", "program": "our DFT code", "known_error": "In our tests on 61 crystals, our DFT code and VASP agreed within 0.05 eV on a centre and 1 point on a share nine times in ten, but another choice of orbitals often changes a share by 10 to 60% of itself, and typically moves a centre by 0.1 eV, or by 0.3 for an early metal's d and 0.7 for a metal's p."}, "notes": ["Our DFT code projects the states on free atoms' orbitals, made orthogonal by Löwdin's method, and our own script averages over energy, so counts and shares are approximate.", "A shell's centre is the mean energy of the middle 80% of its filled states, over all its element's atoms, and its marks are the means around their 10% and 90% points. Its count includes its share of the bonds, so a formally empty shell has one too.", "Energies are from the Fermi level, and states are counted down to −12 eV. A shell may have gaps between its marks, so its centre is a mean and needn't be a level. Weight in a distant band can pull a mark far out, and the centre too.", "Densities of states are of both spins, and are converged to about 5%, except beside narrow peaks and in dips. Those at the Fermi level are averaged over about 0.1 eV, so beside a steep edge they take in its tail.", "The empty d shell of Ca is projected on for the shares, and not for the counts.", "The d shell of Ca is wide enough to take in part of the neighbours' states, so its weight at the Fermi level can be too high."], "caution": "Some of these results are doubtful; see the notes after them.", "values": {"filled_shells": {"Rh 4d": {"electrons_per_atom": 9.1, "centre_eV": -2.04, "lower_mark_eV": -2.9, "upper_mark_eV": -1.3}}, "states_at_the_fermi_level_per_eV_per_atom": 0.41, "mean_states_per_eV_per_atom_in_ranges_from_the_fermi_level": {"−1.5 to 0 eV": 0.47, "−0.3 to 0 eV": 0.37, "0 to 0.3 eV": 0.38, "0 to 1.5 eV": 0.47}, "shares_at_the_fermi_level_percent": {"Rh 4d": 22, "Ca 3d": 12, "the rest": 66}, "states_at_the_fermi_level_per_eV_per_atom_of_its_element": {"Ca 3d": 0.38, "Rh 4d": 0.36}}, "structure": {"cell": {"a": 4.264, "b": 8.088, "c": 9.841}, "sites": [["Ca", "2a", 0, 0, 0], ["Mg", "2d", 0.5, 0, 0.5], ["Mg", "8l", 0, 0.1808, 0.3294], ["Rh", "4j", 0.5, 0, 0.2398]], "relaxed_in": "r²SCAN", "starting_structure": "a calculated one from the Alexandria database"}, "ground_state": {"method": "r²SCAN", "program": "our DFT code", "energy_above_hull_meV_per_atom": 58, "magnetic_order": "none"}, "notes_on_the_results": {"notes": ["Within 1.5 eV of the Fermi level the density of states, per eV and atom and averaged over about 0.1 eV, is highest (0.65) at −1.25 eV. Within 1.5 eV of the Fermi level it is lowest (0.34) at −0.30 eV.", "The rest of the states lies in shells that aren't named, such as most elements' outer s, or in no orbital, as between the atoms. At the Fermi level it is so large that the named shells are a poor description. Most metals' empty p shells aren't projected on, so their neighbours' counts and shares take in part of that weight."]}, "run_times": {"this_property": ["Our DFT code, r²SCAN single point with density of states, 2 runs (8 atoms, 10×10×10 k-mesh, 17×17×17 k-mesh for the density of states): 45 to 47 s each on 16 vCPUs (AMD EPYC).", "Of these, the runs added for the analysis of the shells (methods run: r²SCAN) used 12 vCPU-minutes.", "Of these, the runs added for the analysis of the Fermi level (methods run: r²SCAN) used 13 vCPU-minutes.", "A calculation may also rest on runs that weren't added for it."]}}